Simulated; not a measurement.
{"formula": "CaH2", "space_group": "Pnma", "property": "relaxed structure and ground state", "method": {"name": "r²SCAN+D4", "program": "dft", "in_general": "The crystal is relaxed with density functional theory in a plane-wave PAW code, using r²SCAN+D4, with spin. That is r²SCAN, a meta-GGA functional, with the D4 correction for dispersion forces. DFT starts from a learned potential's guess (PET-MAD or PET-OMat) where that lies near the starting structure, and from the starting structure too where the guess goes far. A few collinear magnetic orders are tried wherever a moment survives, and the relaxation keeps the starting symmetry unless such an order lowers it. All this is at 0 K, for perfectly ordered crystals, without zero-point energy, spin–orbit coupling or a Hubbard U. D4 adds an attraction between pairs of atoms, whose strength goes by their elements, their numbers of neighbours and their estimated charges, and a term for triples. For many elements the pairs' strength can change abruptly with the number of neighbours, which put steps of up to 40 meV per atom in the energies of their measured crystals as we scaled the cells. Such steps turned up with Be, Na, Mg, K, Ca, Cr, Mn, Fe, Co, Ni, Rb, Sr, Tc, Ru, Pd, In, Sn, Cs, Ba, Eu, Re, Os, Tl and Pb, though seldom with some of them. Smaller ones, of up to about 7 meV per atom, also turned up with some of the other elements, most often Mo and W."}, "notes": ["The dispersion term of r²SCAN+D4 can change abruptly with an atom's number of neighbours. As we scaled measured crystals' cells, this put steps of up to 25 meV per atom in the energies of some with Ca. We didn't check this crystal or its elements' references for such a step. One could make its cell and energy wrong."], "values": {"volume_Å3_per_atom": 11.67, "density_g_per_cm3": 2.0, "formation_energy_eV_per_atom": -0.694, "band_gap_eV": 3.51, "least_direct_gap_eV": 4.23, "magnetic_order": "none"}, "structure": {"cell": {"a": 5.866, "b": 3.544, "c": 6.736}, "sites": [["Ca", "4c", 0.2392, 0.25, 0.1111], ["H", "4c", 0.3554, 0.25, 0.4279], ["H", "4c", 0.4737, 0.25, 0.8234]], "relaxed_in": "r²SCAN+D4", "starting_structure": "a measured one from the Crystallography Open Database", "before_relaxation": {"space_group": "Pnma", "cell": {"a": 5.97, "b": 3.602, "c": 6.834}, "sites": [["Ca", "4c", 0.2396, 0.25, 0.1099], ["H", "4c", 0.362, 0.25, 0.428], ["H", "4c", 0.471, 0.25, 0.828]]}}, "measured": ["Measured at 150 K: a = 5.970 Å, b = 3.602 Å and c = 6.834 Å (Lang et al., Journal of the American Chemical Society, 2010; COD 4103660). The relaxed volume is 4.7% smaller. In the measured cell, the relaxed fractional coordinates put every atom within 0.04 Å of its measured place."], "notes_on_the_results": {"notes": ["Relaxed CaH₂: space group Pnma, 12 atoms in the primitive cell, 11.67 Å³ per atom, 2.00 g/cm³", "Neighbours: Ca has 9 H at 2.23 to 2.60 Å. H1 has 4 Ca (2 at 2.23, 1 at 2.24 and 1 at 2.27 Å). H2 has 5 Ca (1 at 2.38, 2 at 2.48 and 2 at 2.60 Å). The shortest Ca–Ca distance is 3.48 Å.", "Formation energy: −0.694 eV per atom, from fcc Ca (space group Fm-3m) and H₂ molecules.", "Magnetism: no moments survive from a start with parallel spins.", "Band gap (r²SCAN+D4): 3.51 eV, indirect, from a point near k = (0.33, 0, 0) to a point near k = (0.43, 0.38, 0). The least direct gap is 4.23 eV, at a point near k = (0.17, 0, 0.33). Here k is in the reciprocal axes of the conventional cell."]}, "run_times": {"this_calculation": ["r²SCAN+D4 single point, 2 runs (12 atoms): 9 s (60 k-points, spin-polarised) and 10 s (280 k-points) on 4 vCPUs (Intel Xeon).", "r²SCAN+D4 relaxation (12 atoms, 60 k-points, 5 steps): 7 s on 4 vCPUs (Intel Xeon).", "r²SCAN+D4 single point with band energies, 3 runs (12 atoms, 60 k-points): from 5 s (bands at 13 k-points) to 11 s (bands at 100 k-points) on 4 vCPUs (Intel Xeon), summing to 22 s.", "Together these used 3.2 vCPU-minutes."]}}